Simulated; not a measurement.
{"formula": "Sr3SiO5", "space_group": "I4/mcm", "property": "surface energy and band edges", "of": {"face": "(1 1 2)", "termination": "half a plane of Sr, with O at 0.18 Å beneath it as cut"}, "method": {"name": "r²SCAN on a slab, with HSE06 for the band edges that are marked so", "program": "dft", "known_error": "In our tests on ten faces, ionisation energies were on average 0.4 eV off in HSE06 and 0.8 in r²SCAN, and up to 1.1 and 1.7 too low (MgO), and seven faces' affinities 0.3 and 0.4 eV off on average, and up to 0.9 and 1.2; the surface energy is untested."}, "notes": ["The cut leaves half of one plane on each side, and a face that ends in a whole plane can have very different values.", "The cut breaks 34.0 Sr–O (2.48 to 2.86 Å) bonds per nm², for the two new faces together.", "The slab is bare and stoichiometric. A learned potential (PET-OMat) chose its cut and starting positions, from which r²SCAN relaxed it, with its middle held. A reconstruction may have been missed.", "The remaining notes are on the crystal's structure and ground state.", "The gap in r²SCAN is typically 20 to 30% too narrow, by our tests."], "structure": {"cell": {"a": 6.868, "c": 10.816}, "sites": [["Sr", "4a", 0, 0, 0.25], ["Sr", "8h", 0.1817, 0.6817, 0], ["Si", "4b", 0, 0.5, 0.25], ["O", "4c", 0, 0, 0], ["O", "16l", 0.1331, 0.6331, 0.3421]], "relaxed_in": "r²SCAN", "starting_structure": "a calculated one from the Materials Project", "slab": {"atoms": 90, "thickness_A": 18.1, "surface_cell": {"a": 7.27, "b": 9.71, "gamma": 90.0}}}, "values": {"surface_energy_J_per_m2": 1.05, "ionisation_energy_eV": 2.65, "electron_affinity_eV": -2.01, "ionisation_energy_hse06_eV": 3.34, "electron_affinity_hse06_eV": -2.22, "tensile_surface_stress_averaged_over_directions_N_per_m": -0.1, "outer_atoms_move_out_from_slab_middle_A": {"Sr": {"least": -0.47, "greatest": -0.28}}}, "ground_state": {"method": "r²SCAN", "program": "dft", "energy_above_hull_meV_per_atom": 11, "magnetic_order": "none"}, "notes_on_the_results": {"notes": ["The slab's lowest empty level lies 2.5 eV below the crystal's conduction band. It isn't counted as a state of the face, since it is bound by under 0.7 eV, if at all, and so probably spreads into the vacuum.", "The remaining notes are on the crystal's structure and ground state.", "Another structure of this formula, a measured one (COD 4001112) in space group P4/ncc, lies 5 meV per atom below the crystal."]}, "run_times": {"this_property": ["The learned potential PET-OMat, first guess at the structure, which DFT may not use (18 atoms): 14 s on 4 vCPUs (Intel Xeon).", "The learned potential PET-OMat, screening and relaxations of candidate slabs, 3 runs (at most 128 atoms): from 3.7 min (1 face) to 14 min (12 faces) on 16 vCPUs (AMD EPYC), summing to 24 min.", "r²SCAN relaxation in a fixed cell, 2 runs (54 atoms, 6 k-points, cell with vacuum, 6 steps): 49 s to 2.3 min each on 4 vCPUs (Intel Xeon 6975P-C).", "r²SCAN relaxation in a fixed cell, 6 runs (6 k-points, cell with vacuum): from 22 s (54 atoms, 6 steps) to 2.4 min (108 atoms, 7 steps) on 16 vCPUs, summing to 6.4 min.", "r²SCAN single point, 8 runs: from 18 s (18 atoms, 63 k-points) to 82 s (54 atoms, 6 k-points, cell with vacuum) on 4 vCPUs, summing to 6.8 min.", "r²SCAN single point, 6 runs (cell with vacuum): from 19 s (54 atoms, 4 k-points) to 1.7 min (108 atoms, 6 k-points) on 16 vCPUs (Intel Xeon), summing to 4.2 min.", "r²SCAN single point (72 atoms, 6 k-points, cell with vacuum): 3 s on one H100 GPU.", "r²SCAN single point with band energies, 4 runs (cell with vacuum): from 62 s (90 atoms, 9 k-points, bands at 17 k-points) to 2.3 min (108 atoms, 6 k-points, bands at 17 k-points) on 16 vCPUs, summing to 6.2 min.", "r²SCAN single point with band energies (18 atoms, 3×3×3 k-mesh, bands at 1 k-point): 7 s on 4 vCPUs (Intel Xeon).", "HSE06 single point with band energies (18 atoms, 3×3×3 k-mesh, bands at 2 k-points): 12 s on 16 vCPUs (AMD EPYC).", "HSE06 single point, 4 runs (cell with vacuum): from 70 s to 1.9 min (both of those: 54 atoms, 4 k-points) on 16 vCPUs (Intel Xeon), summing to 6.3 min.", "Together these used 13 vCPU-hours and 3 s of an H100.", "These runs were for 4 cuts of its faces together."]}}